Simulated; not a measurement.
{"formula": "BaAuAs", "space_group": "P6_3/mmc", "property": "shifts of the vibrations at Γ with pressure", "method": {"name": "harmonic modes at Γ, from force constants by displacements in r²SCAN+rVV10, in cells with 2% less and more volume, with the shape and atoms relaxed", "program": "The DFT code, with our own scripts for the modes and their slopes", "known_error": "In our only test on a metal, Sb, the slope was nearly twice the measured one, while in 14 insulators without moments, half of 62 measured slopes, all under 10 cm⁻¹ per GPa, were met within 0.4."}, "notes": ["A Grüneisen parameter is −d ln ν/d ln V, and a slope is that times the frequency over the bulk modulus, both at zero pressure and 0 K.", "In our tests, two codes' Grüneisen parameters differed by up to 0.15 for lines above 170 cm⁻¹, and mostly by up to 0.4 for those from 90 to 150, and none under 90 was compared. For a line near 90 cm⁻¹ that pressure softens fast, they were −5.9 and −4.4.", "In our tests on 20 non-magnetic metals in r²SCAN, 1.5 times the k-points along each axis changed the highest line's Grüneisen parameter by 3% or less in 18, and by 10 and 14% in the other two.", "The k-points can move a metal's low modes far: in our tests a denser mesh raised one by half in one metal, and made a large imaginary one real in another.", "The values leave out spin–orbit coupling."], "caution": "Some of these results are doubtful; see the notes after them.", "values": {"highest_mode_slope_cm-1_per_GPa": 6.8, "highest_mode_gruneisen_parameter": 2.8, "least_gruneisen_parameter_of_modes_from_50_cm-1": -0.1, "modes": [{"frequency_cm-1": 53, "symmetry": "E2g", "allowed_in": "Raman", "gruneisen_parameter": 2.4, "slope_cm-1_per_GPa": 2.2, "kinetic_energy_and_motion": "Au 85%"}, {"frequency_cm-1": 65, "symmetry": "B1g", "allowed_in": "neither Raman nor infrared", "gruneisen_parameter": 1.0, "slope_cm-1_per_GPa": 1.1, "kinetic_energy_and_motion": "Au 99%"}, {"frequency_cm-1": 71, "symmetry": "E2u", "allowed_in": "neither Raman nor infrared", "gruneisen_parameter": 2.3, "slope_cm-1_per_GPa": 2.7, "kinetic_energy_and_motion": "Ba 100%"}, {"frequency_cm-1": 74, "symmetry": "A2u", "allowed_in": "infrared", "gruneisen_parameter": -0.1, "slope_cm-1_per_GPa": -0.1, "kinetic_energy_and_motion": "As 46%, Au 45%"}, {"frequency_cm-1": 84, "symmetry": "E1u", "allowed_in": "infrared", "gruneisen_parameter": 2.5, "slope_cm-1_per_GPa": 3.6, "kinetic_energy_and_motion": "Ba 61%, Au 39%"}, {"frequency_cm-1": 107, "symmetry": "B1g", "allowed_in": "neither Raman nor infrared", "gruneisen_parameter": 0.6, "slope_cm-1_per_GPa": 1.0, "kinetic_energy_and_motion": "As 99%"}, {"frequency_cm-1": 108, "symmetry": "A2u", "allowed_in": "infrared", "gruneisen_parameter": 2.2, "slope_cm-1_per_GPa": 4.1, "kinetic_energy_and_motion": "Ba 57%, As 36%"}, {"frequency_cm-1": 123, "symmetry": "B2u", "allowed_in": "neither Raman nor infrared", "gruneisen_parameter": 1.6, "slope_cm-1_per_GPa": 3.3, "kinetic_energy_and_motion": "Ba 100%"}, {"frequency_cm-1": 140, "symmetry": "E1u", "allowed_in": "infrared", "gruneisen_parameter": 2.9, "slope_cm-1_per_GPa": 6.8, "kinetic_energy_and_motion": "As 82%; stretches Au–As"}, {"frequency_cm-1": 144, "symmetry": "E2g", "allowed_in": "Raman", "gruneisen_parameter": 2.8, "slope_cm-1_per_GPa": 6.8, "kinetic_energy_and_motion": "As 85%; stretches Au–As"}], "bulk_modulus_GPa": 59, "percent_change_of_axes_for_1_percent_of_volume": {"a": 0.24, "c": 0.52}}, "structure": {"cell": {"a": 4.553, "c": 9.032}, "sites": [["Ba", "2a", 0, 0, 0], ["Au", "2c", "1/3", "2/3", 0.25], ["As", "2d", "1/3", "2/3", 0.75]], "relaxed_in": "r²SCAN+rVV10", "starting_structure": "a calculated one from the Materials Project"}, "ground_state": {"method": "r²SCAN+rVV10", "program": "dft", "energy_above_hull_meV_per_atom": 0, "magnetic_order": "none"}, "notes_on_the_results": {"notes": ["If it's really a metal, free electrons largely hide the infrared lines.", "A separate calculation of its harmonic spectrum, by frozen waves, found no imaginary mode at its own wavevectors."]}, "run_times": {"this_property": ["r²SCAN+rVV10 relaxation in a fixed cell, 5 runs (6 atoms, 726 k-points, 1 step): 5 to 8 s each on 16 vCPUs (AMD EPYC), summing to 35 s.", "r²SCAN+rVV10 finite-difference Γ-point phonons with their ground state, 3 runs (6 atoms, 726 k-points): 97 s to 1.7 min each on 16 vCPUs (AMD EPYC), summing to 5.0 min.", "Together these used 89 vCPU-minutes."]}}